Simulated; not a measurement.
{"formula": "KBiMgBr6", "space_group": "P312", "property": "effective masses", "method": {"name": "r²SCAN+rVV10 without spin–orbit coupling or phonons, as the bare bands' conductivity masses, averaged over each edge's carriers at 300 K", "program": "The DFT code and BoltzTraP2 26.3.1"}, "notes": ["A carrier's mass is the harmonic mean over directions.", "The distance to the next band is the least at one k-point, among the states within 0.1 eV of the edge.", "Spin–orbit coupling on its heavy atoms can change the masses markedly.", "Coordinates of k are in the reciprocal axes of the conventional cell.", "The remaining notes are on the crystal's structure and ground state.", "Without spin–orbit coupling, the gap in r²SCAN+rVV10 of a compound of Pb, Bi or Po can be far wider than the real one, as it is in PbTe and Bi₂Te₃.", "With spin–orbit coupling a gap in r²SCAN+rVV10 is usually too narrow, so it needn't be nearer the real one than the gap without."], "caution": "Some of these results are doubtful; see the notes after them.", "values": {"electron_mass_mₑ": 1.2, "electron_masses_by_direction_mₑ": {"in the ab plane": 1.2, "along c": 1.1}, "electron_density_of_states_mass_mₑ": 2.2, "effective_density_of_conduction_states_at_300_K_per_cm3": 8.1e+19, "conduction_bottom_at": "near k = (0.67, −0.33, 0.22)", "distance_to_the_next_conduction_band_eV": 0.18, "hole_mass_mₑ": 6.8, "hole_masses_by_direction_mₑ": {"in the ab plane": 7.3, "along c": 6.0}, "hole_density_of_states_mass_mₑ": 11, "effective_density_of_valence_states_at_300_K_per_cm3": 9.6e+20, "valence_top_at": "near k = (0.67, −0.33, 0.22)", "distance_to_the_next_valence_band_eV": 0.27}, "structure": {"cell": {"a": 7.152, "c": 6.896}, "sites": [["K", "1a", 0, 0, 0], ["Bi", "1d", "1/3", "2/3", 0.5], ["Mg", "1f", "2/3", "1/3", 0.5], ["Br", "6l", 0.3781, 0.02, 0.2693]], "relaxed_in": "r²SCAN+rVV10", "starting_structure": "a calculated one from the Alexandria database"}, "ground_state": {"method": "r²SCAN+rVV10", "program": "dft", "energy_above_hull_meV_per_atom": 21, "magnetic_order": "none"}, "notes_on_the_results": {"on_the_method": {"known_error": "We have no test on bands as narrow as its holes', whose masses depend strongly on the functional, and whose real carriers often hop as small polarons."}}, "run_times": {"this_property": ["r²SCAN+rVV10 single point with band energies, 2 runs (9 atoms, 4×4×4 k-mesh): 15 s (bands at 2 k-points) and 27 s (bands at 34 k-points) on 4 vCPUs (Intel Xeon).", "r²SCAN+rVV10 single point with band energies, 4 runs (9 atoms, 4×4×4 k-mesh): from 22 s (bands at 176 k-points) to 65 s (bands at 320 k-points) on 16 vCPUs (Intel Xeon), summing to 2.3 min.", "BoltzTraP2, band interpolation and Boltzmann transport (9 atoms, 7 bands, 398 irreducible k-points): 5 s on 4 vCPUs (AMD EPYC).", "Together these used 40 vCPU-minutes."]}}